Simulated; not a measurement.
{"formula": "SrCu(SO4)2", "space_group": "P-1", "property": "altermagnetism and spin splitting", "method": {"name": "r²SCAN+U (U = 3 eV on Cu)", "program": "dft", "known_error": "Its classing of a given order agreed with a second analysis for all 137 antiferromagnets in our tests, so it is as sure as the calculated order and structure."}, "notes": ["In the calculated order, spins are opposed in all of the Cu–Cu pairs at 4.70 Å and in none at 4.78 Å. The real crystal's pattern can be another.", "The remaining notes are on the crystal's structure and ground state.", "In our tests on ten oxides and oxychlorides of divalent Cu, the gap in r²SCAN with a U missed measured ones by 0.4 eV on average, and was from 1.0 too narrow to 0.4 too wide.", "r²SCAN+U can choose the wrong magnetic order, or give one to a crystal that really has none.", "With a U, an order of the d orbitals can distort a crystal far more than it really does."], "values": {"is_altermagnet": false, "largest_spin_moment_within_a_sphere_μB": 0.78}, "structure": {"cell": {"a": 4.7, "b": 4.783, "c": 7.58, "alpha": 87.65, "beta": 72.12, "gamma": 61.44}, "sites": [["Sr", "1a", 0, 0, 0], ["Cu", "1g", 0, 0.5, 0.5], ["S", "2i", 0.4883, 0.2605, 0.7395], ["O", "2i", 0.1726, 0.7522, 0.3262], ["O", "2i", 0.2359, 0.5297, 0.6696], ["O", "2i", 0.3614, 0.328, 0.9467], ["O", "2i", 0.4811, 0.047, 0.3113]], "relaxed_in": "r²SCAN+U (U = 3 eV on Cu)", "starting_structure": "a calculated one from the Alexandria database"}, "ground_state": {"method": "r²SCAN+U", "program": "dft", "energy_above_hull_meV_per_atom": 38, "magnetic_order": "antiferromagnetic"}, "notes_on_the_results": {"notes": ["It isn't an altermagnet, since a translation takes one spin's atoms to the other's, which makes the two spins' bands the same at every k-point. None of the orders that were searched is one.", "The remaining notes are on the crystal's structure and ground state.", "The crystal's relaxation began in space group R-3 with 12 atoms in the primitive cell, and didn't keep that symmetry."]}}